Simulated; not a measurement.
{"formula": "PdInSn3", "space_group": "C2/m", "property": "plasma frequency and Fermi velocity", "method": {"name": "r²SCAN", "program": "The DFT code and BoltzTraP2 26.3.1", "known_error": "In our tests on 28 metals, its plasma frequencies missed the measured ones by 13% in the median and were mostly too high, most of all in the magnets Fe and FeSn, at 1.7 and 2.6 times the measured."}, "notes": ["BoltzTraP2 interpolated the bands from 14079 irreducible k-points. The sums over the Fermi surface are at 300 K, without spin–orbit coupling. The plasma frequency is Drude's, unscreened. All electrons are taken to have one mean free path λ, which isn't calculated. Correlations that make electrons heavier are left out.", "The remaining notes are on the crystal's structure and ground state.", "r²SCAN puts grey tin, the reference for Sn, about 0.1 eV per atom too far below white tin, the metal (against the real difference in Mehl et al., arXiv:2010.07168). So a metal's formation energy can be about 0.1 eV too high for each Sn atom, as our fit to measured intermetallics also finds, with a wide scatter. That changes its energy above the hull only where elemental Sn is a competing phase."], "values": {"plasma_frequency_eV": 4.04, "rms_fermi_velocity_1e5_m_per_s": 7.03, "resistivity_times_mean_free_path_1e-16_ohm_m2": 22.7, "lowest_plasma_frequency_eV": 3.42, "highest_plasma_frequency_eV": 4.61, "resistivity_times_mean_free_path_along_best_axis_1e-16_ohm_m2": 18.2, "resistivity_times_mean_free_path_along_worst_axis_1e-16_ohm_m2": 30.1}, "structure": {"cell": {"a": 10.745, "b": 8.63, "c": 6.594, "beta": 126.35}, "sites": [["Pd", "4i", 0.2422, 0, 0.371], ["In", "4i", 0.451, 0, 0.2331], ["Sn", "4i", 0.0657, 0, 0.833], ["Sn", "8j", 0.2252, 0.3044, 0.2498]], "relaxed_in": "r²SCAN", "starting_structure": "a calculated one from the Alexandria database"}, "ground_state": {"method": "r²SCAN", "program": "dft", "energy_above_hull_meV_per_atom": 143, "magnetic_order": "none"}, "notes_on_the_results": {"notes": ["The plasma frequency is 4.61 eV at 3° from a, 4.00 along b and 3.42 at 3° from the normal to the ab plane, with a root mean square of 4.04. On their own k-mesh, these sums have 0.31 states per eV and atom at the Fermi level.", "The resistivity times λ is 18.2 × 10⁻¹⁶ Ω m² along a, 22.8 along b and 30.1 normal to the ab plane, with a harmonic mean of 22.7."]}, "run_times": {"this_property": ["r²SCAN single point with band energies, 21 runs (10 atoms, 192 k-points): from 10 s (bands at 93 k-points) to 63 s (bands at 1,564 k-points) on 16 vCPUs, summing to 12 min.", "BoltzTraP2, band interpolation and Boltzmann transport, 4 runs (10 atoms, 6 bands): from 5 s (93 irreducible k-points) to 18 s (1,743 irreducible k-points) on 4 vCPUs (Intel Xeon), summing to 38 s.", "BoltzTraP2, band interpolation and Boltzmann transport, 2 runs (10 atoms, 6 bands): 61 s (5,075 irreducible k-points) and 8.7 min (14,079 irreducible k-points) on 32 vCPUs.", "Together these used 8.5 vCPU-hours."]}}